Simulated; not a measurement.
{"material": "amorphous As₄₀Ge₁₈Se₄₂", "family": "infrared chalcogenide glasses", "design": {"base": "Se", "second": "Ge", "second_percent": 18, "third": "As", "third_percent": 40, "fourth": null, "fourth_percent": 0}, "nominal_atomic_percent": {"As": 40.0, "Ge": 18.0, "Se": 42.0}, "method": "One cell of this glass, which learned potentials quenched from the melt and DFT then relaxed. One cell's values scatter about the glass's. The melts were cooled under a load, which was chosen to bring six trial glasses near their measured densities. So fast a quench leaves more disorder than a real glass has, and the composition may really crystallise or unmix. VASP then calculated the cells in r²SCAN+rVV10 at one k-point, without spin. A learned potential proposes how the ions follow a strain or a field, and directions in which it slides are pinned. That can leave one cell's modulus a fifth too high. The moduli are Voigt's averages, an upper bound. Neighbours are counted within 0.4 Å of the sum of their covalent radii but not across four-membered rings, and their means are over the atoms. The mean bond length averages each kind of bond's median. The formation energy is from the elements' crystals and molecules, with no correction. The electrons' responses are plain r²SCAN's. The spectrum is of independent electrons on a finer mesh, with the empty bands raised by HSE06's shift. Tauc's line is fitted where α is 100,000 to 400,000 per cm. The index is at 1550 nm, from that spectrum alone. The index leaves out the defects' absorption, below the Tauc gap or under 0.25 eV in r²SCAN. A nearly gapless cell's index can be a fifth from the others'.", "check_against_measurements": {"summary": "Against measurements on chalcogenide films and glasses, this method's mean error, and its root-mean-square error in a change, were: density 3% low and 4% (32 cases, and 1 with no value); Young's modulus 14% low and 20% (32 cases); index 7% high and 11% (18 cases); dielectric constant κ 4% high and 24% (8 cases, and 2 with no value); Tauc gap 22% low and 29% (27 cases). Over amorphous materials of all sorts, they were 1% high and 2% for 50 bond lengths, and 1% high and 13% for 53 coordination numbers. Between like materials the Tauc gap did no better than predicting no change. There were too few cases to judge dielectric constant κ. No formation energy or thermal conductivity was compared.", "properties": {"density": {"bar": "met", "least_change_taken_as_resolved": "10%"}, "Young's modulus": {"bar": "missed, with an error in a change of 20%, against a bar of 13% and 44% for predicting no change", "least_change_taken_as_resolved": "22%"}, "refractive index": {"bar": "missed, with an error in a change of 11%, against a bar of 3.5% and 22% for predicting no change", "least_change_taken_as_resolved": "13%"}, "mean bond length": {"bar": "missed, with an error in a change of 2.7% among films, against a bar of 2% and 22% for predicting no change", "least_change_taken_as_resolved": "4%"}, "mean coordination number": {"bar": "missed, with an error in a change of 13% (15% among films), against a bar of 10% and 69% for predicting no change", "least_change_taken_as_resolved": "17%"}}, "failed": {"Tauc gap, between like materials": "an error in a change of 29%, against a bar of 9% and 24% for predicting no change"}}, "atoms_in_the_cell": {"As": 40, "Ge": 18, "Se": 42}, "density_g_per_cm3": 4.366, "youngs_modulus_gpa": 17.34, "mean_coordination": 2.76, "mean_bond_length_angstrom": 2.438, "formation_energy_ev_per_atom": -0.057, "static_dielectric_constant": 10.269, "refractive_index": 2.942, "tauc_gap_ev": 1.317, "bulk_modulus_gpa": 13.707, "shear_modulus_gpa": 6.725, "electronic_dielectric_constant": 7.923, "hse06_gap_between_levels_at_gamma_ev": 1.266, "failures": [], "structure_from_the_learned_potential": {"cubic_cell_side_angstrom": 14.198, "positions_angstrom": {"As": [[8.036, 5.812, 1.181], [13.782, 6.598, 8.68], [8.436, 12.619, 11.075], [3.332, 4.938, 10.887], [11.035, 5.846, 10.888], [13.895, 7.232, 6.318], [1.238, 4.831, 8.21], [9.973, 12.567, 4.512], [12.255, 8.847, 3.257], [13.968, 10.98, 10.629], [7.281, 11.419, 9.235], [11.197, 8.248, 10.228], [8.913, 10.084, 2.392], [2.218, 8.898, 4.359], [1.106, 3.888, 10.502], [10.513, 11.994, 2.17], [8.106, 4.309, 13.404], [10.567, 5.801, 1.391], [4.284, 9.444, 11.319], [4.948, 8.152, 13.373], [9.911, 8.047, 3.36], [6.083, 1.48, 13.958], [9.938, 1.923, 2.292], [5.799, 3.682, 12.897], [1.008, 0.679, 1.943], [12.786, 0.666, 5.507], [1.312, 10.222, 12.434], [3.007, 6.798, 5.406], [2.074, 8.442, 10.87], [2.538, 3.527, 13.733], [5.29, 0.432, 11.832], [6.125, 12.343, 11.902], [7.934, 11.173, 4.398], [7.698, 9.25, 10.457], [9.073, 7.894, 8.975], [8.685, 5.705, 10.107], [13.774, 2.747, 6.542], [2.147, 6.527, 12.393], [3.433, 10.727, 5.497], [3.22, 6.217, 8.754]], "Ge": [[9.961, 4.208, 3.171], [6.966, 12.819, 2.86], [4.764, 1.799, 7.869], [4.997, 4.841, 7.648], [13.155, 2.954, 0.695], [5.294, 7.711, 5.628], [12.315, 10.619, 12.441], [6.63, 11.603, 14.168], [14.171, 11.511, 6.463], [13.684, 13.669, 13.163], [12.013, 8.637, 5.73], [13.173, 5.499, 4.774], [3.695, 1.402, 0.182], [0.538, 14.043, 4.222], [8.09, 0.045, 7.843], [3.855, 8.138, 2.724], [1.339, 1.115, 7.226], [9.077, 0.705, 4.328]], "Se": [[9.656, 8.262, 5.77], [0.573, 3.718, 4.61], [0.025, 11.714, 4.1], [12.157, 10.524, 7.173], [13.753, 9.269, 13.791], [3.31, 9.115, 0.638], [13.711, 1.812, 12.873], [6.749, 6.195, 6.738], [7.623, 4.628, 3.24], [4.201, 3.223, 6.049], [0.975, 4.124, 1.312], [6.123, 3.283, 9.105], [11.014, 4.585, 5.288], [13.443, 6.805, 2.786], [3.198, 13.878, 12.826], [2.543, 0.047, 5.526], [8.587, 13.0, 0.948], [4.443, 4.732, 0.417], [11.896, 5.11, 8.757], [9.249, 1.671, 6.535], [5.097, 9.716, 6.892], [11.521, 12.722, 13.21], [5.758, 13.916, 7.37], [1.939, 10.662, 7.429], [7.981, 6.444, 12.296], [3.317, 0.952, 2.463], [11.325, 4.13, 13.975], [13.597, 13.706, 7.536], [12.3, 1.518, 2.462], [8.449, 0.645, 10.129], [2.756, 1.273, 9.123], [5.05, 12.209, 1.63], [6.749, 0.775, 3.745], [3.399, 5.836, 3.233], [0.195, 13.284, 10.906], [0.762, 12.763, 0.795], [7.0, 9.252, 14.085], [10.332, 9.352, 12.196], [6.108, 8.369, 3.46], [8.936, 12.035, 7.567], [5.648, 8.096, 9.871], [14.175, 5.586, 11.836]]}}, "structure_relaxed_by_dft": {"cubic_cell_side_angstrom": 14.258, "positions_angstrom": {"As": [[8.082, 5.69, 1.038], [13.899, 6.686, 8.654], [8.506, 12.687, 11.194], [3.331, 4.951, 10.876], [11.124, 5.974, 10.965], [13.97, 7.206, 6.255], [1.266, 4.886, 8.15], [9.828, 12.564, 4.61], [12.254, 8.846, 3.222], [14.071, 11.173, 10.699], [7.302, 11.496, 9.374], [11.332, 8.386, 10.291], [8.865, 10.054, 2.437], [2.306, 8.97, 4.369], [1.078, 3.934, 10.472], [10.408, 12.032, 2.245], [8.295, 4.302, 13.234], [10.623, 5.657, 1.24], [4.325, 9.536, 11.336], [4.975, 8.171, 13.347], [9.902, 8.034, 3.405], [6.204, 1.508, 13.919], [9.913, 1.746, 2.513], [5.95, 3.721, 12.808], [1.056, 0.822, 1.998], [12.693, 0.57, 5.242], [1.401, 10.288, 12.412], [3.04, 6.928, 5.529], [2.13, 8.519, 10.801], [2.778, 3.639, 13.674], [5.305, 0.388, 11.862], [6.171, 12.356, 11.998], [7.848, 11.098, 4.446], [7.773, 9.325, 10.573], [9.194, 8.082, 9.0], [8.803, 5.844, 10.065], [13.648, 2.626, 6.407], [2.156, 6.608, 12.359], [3.469, 10.834, 5.51], [3.252, 6.266, 8.717]], "Ge": [[10.04, 4.139, 3.113], [6.813, 12.762, 2.967], [4.71, 1.873, 7.911], [5.037, 4.904, 7.632], [13.345, 3.081, 1.1], [5.373, 7.738, 5.597], [12.444, 10.759, 12.526], [6.604, 11.603, 0.031], [0.052, 11.623, 6.56], [13.806, 13.87, 13.33], [12.123, 8.679, 5.711], [13.175, 5.504, 4.716], [3.808, 1.496, 0.191], [0.567, 14.082, 4.221], [8.012, 0.098, 7.992], [3.834, 8.045, 2.7], [1.188, 1.087, 7.228], [8.895, 0.641, 4.505]], "Se": [[9.749, 8.322, 5.823], [0.478, 3.689, 4.554], [0.18, 11.725, 4.17], [12.268, 10.578, 7.139], [13.906, 9.34, 13.792], [3.299, 9.024, 0.607], [13.84, 1.93, 13.17], [6.825, 6.241, 6.762], [7.65, 4.353, 3.013], [4.293, 3.26, 6.024], [1.324, 4.353, 1.092], [6.095, 3.347, 9.141], [10.986, 4.682, 5.256], [13.454, 6.805, 2.716], [3.266, 13.94, 12.986], [2.531, 0.104, 5.567], [8.467, 13.067, 1.09], [4.726, 4.786, 0.308], [12.001, 5.232, 8.806], [9.097, 1.723, 6.641], [5.226, 9.8, 6.789], [11.67, 12.818, 13.417], [5.66, 13.982, 7.647], [1.992, 10.616, 7.448], [8.083, 6.52, 12.278], [3.377, 1.107, 2.501], [11.266, 3.849, 14.08], [13.722, 13.669, 7.718], [12.083, 0.818, 2.779], [8.434, 0.682, 10.279], [2.644, 1.46, 9.11], [4.948, 12.169, 1.655], [6.552, 0.582, 4.015], [3.103, 5.839, 3.38], [0.252, 13.451, 11.088], [0.868, 12.945, 0.85], [7.003, 9.248, 14.15], [10.429, 9.538, 12.214], [6.143, 8.183, 3.362], [8.918, 12.179, 7.643], [5.719, 8.204, 9.892], [14.25, 5.718, 11.772]]}}, "run_times": ["melt and quench on a learned NEP in LAMMPS, and an anneal on PET-MAD-S 1.6, 6 runs (100 atoms): 904 to 1,420 s each on 4 vCPUs (AMD EPYC, Intel Xeon).", "r²SCAN+rVV10 relaxation in VASP, 6 runs (100 atoms): 516 to 1,320 s each on 16 vCPUs (AMD EPYC, Intel Xeon).", "r²SCAN response to a field in VASP, with no result: 74 s on 16 vCPUs (Intel Xeon).", "r²SCAN+rVV10 elastic constants in VASP, 6 runs (100 atoms): 595 to 1,187 s each on 16 vCPUs (AMD EPYC).", "HSE06 levels in VASP, 4 runs (100 atoms): 128 to 277 s each on 16 vCPUs (AMD EPYC, Intel Xeon).", "r²SCAN optical spectrum in VASP, 4 runs (100 atoms): 271 to 622 s each on 16 vCPUs (AMD EPYC).", "r²SCAN response to a field in VASP, 3 runs (100 atoms): 1,147 to 2,573 s each on 16 vCPUs (AMD EPYC).", "r²SCAN+rVV10 force constants in VASP, 3 runs (100 atoms): 450 to 625 s each on 16 vCPUs (AMD EPYC, Intel Xeon)."]}